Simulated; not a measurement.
{"material": "amorphous Hf₅₃Al₂₇Si₂₀ oxide", "nominal_atomic_percent": {"Al": 9.42, "Hf": 18.5, "O": 65.1, "Si": 6.98}, "how_its_cells_were_made": "The learned potential PET-MAD-S 1.6 cooled 6 melts of about 102 atoms (starting temperature 4000 to 4200 K) at 89 to 93 K/ps, with its pressure corrected to DFT's, to 45% of their starting temperature, and then to 300 K in a few ps. VASP, in r²SCAN+rVV10 without spin, then relaxed each glass's atoms and volume at 0 K. Springs kept the hot anions from pairing. So fast a quench leaves more disorder than a real glass has, and the composition may really crystallise or unmix.", "cell": "Number 4 of 6. One cell's values scatter about the glass's.", "atoms_in_the_cell": {"Al": 8, "Hf": 19, "O": 64, "Si": 7}, "structure": {"method": "A learned potential's quench, last relaxed in r²SCAN+rVV10 by our DFT code.", "cubic_cell_side_angstrom": 10.598, "positions_angstrom": {"Al": [[9.9, 0.34, 3.67], [7.2, 0.19, 9.58], [2.11, 5.73, 6.57], [6.87, 3.31, 3.9], [0.45, 8.03, 8.57], [1.9, 7.15, 4.23], [4.87, 4.13, 6.08], [5.43, 8.33, 8.59]], "Hf": [[7.53, 5.79, 2.14], [6.91, 6.71, 5.29], [10.5, 3.24, 1.94], [5.74, 3.57, 0.42], [0.07, 0.37, 10.44], [3.74, 8.99, 5.64], [7.51, 1.4, 1.59], [0.49, 6.37, 1.0], [1.34, 1.3, 5.63], [3.71, 6.38, 1.75], [3.33, 3.11, 8.34], [4.51, 1.57, 3.5], [1.89, 9.6, 2.33], [3.14, 1.64, 0.74], [2.57, 10.35, 8.41], [6.68, 9.77, 4.33], [9.87, 4.32, 4.91], [8.62, 8.74, 1.77], [2.43, 4.0, 3.9]], "O": [[0.03, 1.86, 9.04], [4.61, 6.98, 9.3], [2.12, 10.12, 6.36], [10.49, 7.41, 10.07], [2.79, 8.73, 3.9], [7.04, 3.44, 2.1], [8.19, 2.96, 5.12], [8.53, 1.92, 7.48], [0.53, 9.86, 8.79], [9.32, 1.6, 2.61], [7.08, 7.65, 0.74], [9.0, 2.61, 0.46], [5.23, 3.26, 4.58], [5.4, 5.38, 1.47], [2.26, 7.99, 8.73], [7.15, 0.5, 5.77], [0.62, 6.59, 7.24], [2.84, 7.17, 5.88], [5.01, 3.15, 7.53], [9.2, 4.06, 8.65], [4.3, 9.37, 7.7], [1.09, 1.91, 0.93], [3.86, 3.54, 10.3], [9.34, 6.88, 1.88], [9.25, 4.55, 3.03], [5.53, 8.19, 5.1], [7.93, 8.67, 5.66], [6.98, 5.13, 3.98], [7.51, 4.78, 0.01], [3.6, 1.24, 9.37], [1.65, 7.46, 2.28], [9.76, 0.86, 5.39], [7.9, 10.1, 8.18], [0.58, 2.98, 4.01], [2.07, 10.35, 0.16], [5.88, 9.49, 9.98], [4.75, 10.51, 4.62], [3.08, 4.29, 6.02], [6.65, 1.39, 3.47], [5.2, 1.86, 1.41], [8.49, 10.46, 0.26], [2.71, 5.32, 8.28], [1.02, 0.15, 3.77], [6.86, 7.77, 7.75], [7.29, 7.54, 3.27], [10.2, 4.66, 0.36], [3.29, 5.9, 3.6], [2.51, 6.22, 0.11], [6.78, 1.79, 10.17], [1.06, 5.42, 4.96], [0.3, 7.88, 4.86], [2.17, 1.69, 7.46], [6.53, 9.87, 1.93], [10.51, 9.65, 1.57], [2.89, 2.02, 4.73], [3.29, 3.01, 2.41], [1.33, 4.73, 2.19], [4.47, 8.2, 1.42], [8.59, 9.84, 3.42], [3.39, 0.33, 2.27], [0.06, 3.16, 6.6], [5.74, 5.58, 6.29], [9.58, 8.22, 7.36], [9.02, 6.1, 5.73]], "Si": [[8.89, 4.02, 10.23], [9.85, 2.73, 7.96], [10.18, 7.22, 6.12], [5.89, 8.75, 0.9], [3.05, 6.64, 9.21], [8.34, 1.51, 5.94], [8.02, 8.81, 7.28]]}}, "density": {"method": "The volume that VASP's r²SCAN+rVV10 gave after the learned potential's quench.", "known_error": "It was 4% from the measured density (root mean square) in 45 oxide glasses and dense films.", "g_per_cm3": 6.74}, "thermal_conductivity": {"method": "Calculated by the harmonic theory of Allen and Feldman, in r²SCAN+rVV10 without spin, by our plane-wave PAW DFT code. That relaxed the cell's atoms again at its volume, to 0.003 eV/Å, and found its force constants by perturbation theory, at 500 eV and Γ. They were interpolated to 4×4×4 wavevectors, with the long-ranged forces of the Born charges. A mode's diffusivity sums its couplings to the others by the heat flux, and we gave that sum's delta function a Gaussian's standard deviation of 1.3 meV, which is four spacings of the lower half of the modes. The modes have Bose–Einstein statistics, and the structure is frozen at every temperature. Anharmonicity, the long free paths of sound waves, any electrons' heat and a film's interfaces are left out.", "known_error": "It usually reads low, and it failed its check on films. For about 55 bulk oxide glasses at room temperature, it gave a median 0.8 of the measured value, and 0.65 to 1.1 for eight in ten. About a quarter of those were measured as diffusivities, which we multiplied by our own heat capacities. For 19 oxide and nitride films the median was 0.8 too, but that range was 0.5 to 1.6, and it predicted the changes between one laboratory's films no better than assuming none. In–Zn and In–Ga–Zn oxides read 0.45 to 0.75, and no oxide of Hf or Zr could be checked. Other temperatures are nearly unchecked, and the cold values can be much lower still, as Si₃N₄'s was at 100 K.", "at_300_k_w_per_m_k": 0.756, "along_x_y_and_z_at_300_k_w_per_m_k": [0.775, 0.707, 0.785], "by_temperature_w_per_m_k": {"100 K": 0.335, "150 K": 0.486, "200 K": 0.604, "250 K": 0.691, "300 K": 0.756, "400 K": 0.839, "500 K": 0.887, "600 K": 0.917}}, "dielectric_response": {"method": "Perturbation theory in r²SCAN+rVV10 by our DFT code, on a shifted 2×2×2 mesh, with the ions' part from the harmonic modes at Γ. One soft mode can dominate that part in a cell.", "known_error": "These weren't themselves checked against measurements. In 356 oxide cells both constants were a median 2% above those of a method in VASP, whose static constant erred by about 25% against measured oxides. That one was 1.6 to 1.8 times too high for five of nine films with much La or Zr, and only 0.4 to 0.6 of the four highest measured constants, those of Nb₂O₅, SrTa₂O₆, LaLuO₃ and a bismuth borate.", "electronic_dielectric_constant": 3.56, "static_dielectric_constant": 12.7, "mean_born_charges_e": {"Al": 2.98, "Hf": 4.71, "O": -2.14, "Si": 3.41}}, "run_times": ["r²SCAN+rVV10 relaxation, perturbation theory with a field and Allen–Feldman sums in our DFT code (98 atoms): 538 s on 16 vCPUs (AMD EPYC)."]}